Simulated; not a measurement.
{"formula": "Rb4RuO5", "space_group": "C2", "property": "relaxed structure and formation energy", "method": {"name": "r²SCAN", "program": "dft", "known_error": "On oxides and halides in our tests, it missed measured formation enthalpies by 0.07 eV per atom and volumes by 1% on average. Its competing phases and elements may have used any of our builds. Put on one zero, their energies agreed within 0.13 meV per atom in nine of ten, but about one magnetic run in fifty ended in another state."}, "notes": ["A learned potential took the relaxation's first steps, and DFT finished it. No distortion of lower symmetry was looked for, except any that an order of spins or orbitals brings, so the crystal may be unstable against one.", "The hull is built from a list of measured and predicted phases of these elements, in the same method. Most of those were relaxed by a learned potential and then loosely by DFT, which in a few left the potential's cell as it was.", "In our tests the cohesive energies of 22 transition metals missed by 0.4 eV per atom on average, and a compound carries its elements' errors in proportion.", "A label such as Rb1 counts that element's sites, in the structure's order.", "The formation energy is relative to bcc Rb, hcp Ru and O₂ molecules.", "Its gap is called direct or indirect in the zone of the magnetic cell, which is twice as large as the crystal's primitive cell and folds its bands.", "The calculation leaves out spin–orbit coupling, which is strong on Ru, and can change or remove the moments, and with them the order and any gap.", "r²SCAN can choose the wrong magnetic order, or give one to a crystal that really has none."], "caution": "Some of these results are doubtful; see the notes after them.", "structure": {"cell": {"a": 11.452, "b": 5.923, "c": 7.807, "beta": 129.66}, "sites": [["Rb", "4c", 0.1187, 0, 0.8322], ["Rb", "4c", 0.1961, 0.5454, 0.6013], ["Ru", "2a", 0, 0.4959, 0], ["O", "2a", 0, 0.1933, 0], ["O", "4c", 0.0711, 0.4989, 0.8285], ["O", "4c", 0.173, 0.6367, 0.228]], "relaxed_in": "r²SCAN", "before_relaxation": {"source": "a calculated one from the Alexandria database", "space_group": "I4", "cell": {"a": 8.546, "c": 5.775}, "sites": [["Rb", "8c", 0.1087, 0.2955, 0], ["Ru", "2a", 0, 0, 0.4465], ["O", "2a", 0, 0, 0.1318], ["O", "8c", 0.0669, 0.2112, 0.5139]]}}, "values": {"formation_energy_eV_per_atom": -1.44, "energy_above_hull_meV_per_atom": 21, "cohesive_energy_eV_per_atom": 3.79, "band_gap_eV": 1.32, "gap_is_direct": false, "least_direct_gap_eV": 1.35, "density_g_per_cm3": 4.26, "volume_Å3_per_atom": 20.38, "magnetic_order": "antiferromagnetic", "kind_of_order_is_decided_in_this_method": true, "net_moment_μB_per_formula_unit": 0.0, "dimensions_of_bonding": 3, "is_polar": true, "nearest_neighbours_Å": {"Ru–O": 1.79, "Rb–O": 2.67}, "neighbours": {"Rb1": "6 O (5 at 2.67 to 3.01 and 1 at 3.48 Å) and 1 Rb at 3.49 Å [1 more O at 3.74 Å]", "Rb2": "5 O at 2.71 to 2.96 Å [1 more O at 3.71 Å]", "Ru": "5 O (1 at 1.79, 2 at 1.81 and 2 at 1.96 Å) [RuO₅ trigonal bipyramid]", "O1": "1 Ru at 1.79 Å and 4 Rb (2 at 2.67 and 2 at 2.96 Å)", "O2": "1 Ru at 1.96 Å and 5 Rb at 2.76 to 3.01 Å", "O3": "1 Ru at 1.81 Å and 4 Rb (3 at 2.71 to 2.83 and 1 at 3.48 Å)"}, "shortest_distances_of_other_pairs_Å": {"Rb–Ru": 3.67}, "lowest_mixture_of_other_formulas": [{"formula": "Rb3RuO4", "space_group": "P-1", "share_of_atoms": 0.8, "formation_energy_eV_per_atom": -1.44, "structure_is_by_analogy": true}, {"formula": "Rb2O2", "space_group": "Immm", "share_of_atoms": 0.2, "formation_energy_eV_per_atom": -1.125, "structure_is_from": "the Materials Project"}], "energy_above_that_mixture_meV_per_atom": -63}, "notes_on_the_results": {"notes": ["The crystal's relaxation began in space group I4 with 10 atoms in the primitive cell, and didn't keep that symmetry.", "The crystal lies 21 meV per atom above another structure of this formula, one built by analogy with a form of Rb₄WO₅, in space group P-1. That structure has a formation energy of −1.461 eV per atom and 20.0 Å³ per atom, and is listed with 60 atoms in its primitive cell. On its own mesh of k-points, that structure's gap is 1.3 eV in r²SCAN (a full calculation may find another magnetic order, and a gap that differs by about 1 eV).", "Without a U, the gap in r²SCAN of a compound with moments on an open d shell can be several times too narrow."]}, "run_times": {"relaxation_and_ground_state": ["The learned potential PET-MAD, first guess at the structure, which DFT may not use (10 atoms): 13 s on 4 vCPUs (Intel Xeon).", "r²SCAN single point, 10 runs: from 9 s (10 atoms, 45 k-points, spin-polarised) to 34 s (20 atoms, 24 k-points, spin-polarised) on 4 vCPUs, summing to 2.7 min.", "r²SCAN single point, 12 runs (spin-polarised): from 10 s to 72 s (both of those: 20 atoms, 80 k-points, light settings) on 16 vCPUs, summing to 5.4 min.", "r²SCAN relaxation, 7 runs: from 14 s (10 atoms, 100 k-points, spin-polarised, 2 steps) to 62 s (20 atoms, 50 k-points, spin-polarised, 12 steps) on 16 vCPUs, summing to 3.0 min.", "r²SCAN single point with band energies, 3 runs (20 atoms, 108 k-points, spin-polarised): from 28 s (bands at 30 k-points) to 49 s (bands at 80 k-points) on 16 vCPUs (AMD EPYC), summing to 1.8 min.", "Together these used 2.9 vCPU-hours."]}}